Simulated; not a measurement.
{"formula": "CdCr2O4", "space_group": "Fd-3m", "property": "phonon spectrum", "method": {"name": "harmonic phonons by finite displacements in r²SCAN+U", "program": "The DFT code for the forces and phonopy 4.13 for the interpolation, with our own scripts for the force constants and sums", "known_error": "In our tests of r²SCAN on magnetic insulators, mostly with a U, the highest optical frequency at Γ, without any longitudinal shift, was typically 1% from the measured one and at worst 35% (17 crystals), and the entropy, which lacks the spins' part, up to 22% too low (4)."}, "notes": ["The force constants are from frozen waves at 3 distinct wavevectors, on a superlattice that is at least 12 Å across.", "The LO–TO splitting is from Born charges and ε∞ found by perturbation theory with PBEsol+U, on the crystal as relaxed in PBEsol+U, with a U of 2.8 eV on Cr, so the longitudinal modes and the highest frequency are less sure than the rest.", "The sums over the modes are given whether or not the crystal survives to each temperature, and leave out anharmonicity, thermal expansion and the spins' part.", "An instability between the calculated wavevectors could be missed, as could a weak one to a uniform strain.", "The Debye temperature is that of a Debye spectrum with the same mean frequency, and can lie far from the usual one, which rests on the sound waves.", "The dispersion's lines are in the reciprocal axes of the conventional cell, and run from Γ up to the wave that doubles the primitive cell. A point with * is interpolated, which is least sure for the lowest branches, and can make a real mode imaginary. At ζ = 0 the longitudinal modes have their shift for that direction.", "The remaining notes are on the crystal's structure and ground state.", "In our tests on oxides, the gap in r²SCAN with a U missed measured ones by 0.5 eV on average, and was about as often too wide as too narrow.", "r²SCAN+U can choose the wrong magnetic order, or give one to a crystal that really has none."], "values": {"has_imaginary_modes": false, "highest_frequency_cm-1": 692, "optical_frequencies_at_gamma_cm-1": [132, 132, 132, 154, 154, 154, 200, 200, 200, 316, 316, 372, 372, 372, 399, 399, 399, 419, 419, 419, 443, 443, 456, 456, 456, 463, 463, 472, 490, 490, 490, 594, 594, 594, 597, 597, 597, 665, 692], "frequencies_at_zone_boundary_cm-1": {"L": [78, 78, 104, 104, 122, 146, 166, 166, 184, 251, 255, 255, 272, 272, 295, 355, 355, 395, 407, 407, 426, 426, 437, 437, 444, 444, 445, 445, 457, 457, 523, 523, 528, 563, 580, 580, 588, 588, 624, 646, 677, 680], "X": [100, 100, 102, 102, 136, 136, 169, 169, 259, 259, 264, 264, 264, 264, 280, 280, 385, 385, 405, 405, 416, 416, 443, 443, 446, 446, 448, 448, 450, 450, 554, 554, 556, 556, 561, 561, 588, 588, 636, 636, 664, 664]}, "dispersion_cm-1": {"(ζ, 0, 0)": {"ζ = 0": [0, 0, 0, 132, 132, 132, 154, 154, 160, 200, 200, 200, 316, 316, 372, 372, 381, 399, 399, 399, 419, 419, 419, 443, 443, 456, 456, 463, 463, 472, 490, 490, 490, 541, 594, 594, 594, 597, 597, 659, 665, 692], "ζ = 1/2*": [68, 68, 113, 116, 116, 130, 170, 170, 176, 214, 214, 221, 299, 311, 336, 336, 378, 405, 405, 405, 419, 425, 430, 430, 444, 445, 449, 454, 454, 460, 515, 515, 528, 545, 588, 588, 592, 592, 617, 653, 657, 685], "ζ = 1": [100, 100, 102, 102, 136, 136, 169, 169, 259, 259, 264, 264, 264, 264, 280, 280, 385, 385, 405, 405, 416, 416, 443, 443, 446, 446, 448, 448, 450, 450, 554, 554, 556, 556, 561, 561, 588, 588, 636, 636, 664, 664]}, "(ζ, ζ, 0)": {"ζ = 0": [0, 0, 0, 132, 132, 132, 154, 154, 160, 200, 200, 200, 316, 316, 372, 372, 381, 399, 399, 399, 419, 419, 419, 443, 443, 456, 456, 463, 463, 472, 490, 490, 490, 541, 594, 594, 594, 597, 597, 659, 665, 692], "ζ = 1/2*": [70, 93, 112, 112, 123, 136, 165, 191, 204, 205, 214, 261, 262, 305, 337, 342, 345, 396, 397, 408, 421, 430, 436, 436, 442, 445, 446, 449, 452, 460, 523, 528, 535, 558, 578, 585, 586, 589, 623, 656, 660, 680], "ζ = 1": [100, 100, 102, 102, 136, 136, 169, 169, 259, 259, 264, 264, 264, 264, 280, 280, 385, 385, 405, 405, 416, 416, 443, 443, 446, 446, 448, 448, 450, 450, 554, 554, 556, 556, 561, 561, 588, 588, 636, 636, 664, 664]}, "(ζ, ζ, ζ)": {"ζ = 0": [0, 0, 0, 132, 132, 132, 154, 154, 160, 200, 200, 200, 316, 316, 372, 372, 381, 399, 399, 399, 419, 419, 419, 443, 443, 456, 456, 463, 463, 472, 490, 490, 490, 541, 594, 594, 594, 597, 597, 659, 665, 692], "ζ = 1/4*": [48, 48, 107, 121, 121, 130, 162, 162, 186, 192, 218, 218, 305, 305, 353, 358, 358, 398, 405, 405, 422, 429, 429, 442, 443, 443, 450, 450, 457, 457, 508, 508, 513, 550, 590, 590, 591, 591, 612, 655, 666, 688], "ζ = 1/2": [78, 78, 104, 104, 122, 146, 166, 166, 184, 251, 255, 255, 272, 272, 295, 355, 355, 395, 407, 407, 426, 426, 437, 437, 444, 444, 445, 445, 457, 457, 523, 523, 528, 563, 580, 580, 588, 588, 624, 646, 677, 680]}}, "density_of_states": {"bin_width_cm-1": 40, "percent_of_modes": [0, 2, 7, 5, 6, 5, 5, 4, 4, 4, 12, 16, 1, 7, 11, 2, 6, 1]}, "mean_frequency_cm-1": 386, "mean_frequency_by_element_cm-1": {"Cd": 140, "Cr": 319, "O": 480}, "debye_temperature_of_the_mean_frequency_K": 740, "widest_gap_cm-1": 18, "branch_groups": [{"branches": 6, "range_cm-1": [0, 146], "kinetic_energy_percent": {"Cd": 79, "Cr": 12}}, {"branches": 24, "range_cm-1": [154, 472], "kinetic_energy_percent": {"O": 53, "Cr": 43}}, {"branches": 12, "range_cm-1": [490, 692], "kinetic_energy_percent": {"O": 90}}], "zero_point_energy_meV_per_atom": 71.7, "vibrational_free_energy_meV_per_atom": {"50 K": 72, "100 K": 70, "200 K": 63, "298 K": 49, "600 K": -28, "1000 K": -186}, "vibrational_entropy_J_per_K_mol_atoms": {"50 K": 0.9, "100 K": 3.6, "200 K": 10.3, "298 K": 16.8, "600 K": 31.6, "1000 K": 43.6}, "isochoric_heat_capacity_J_per_K_mol_atoms": {"50 K": 2.1, "100 K": 6.1, "200 K": 13.9, "298 K": 18.4, "600 K": 23.0, "1000 K": 24.2}, "isochoric_specific_heat_at_298_K_J_per_g_K": 0.46, "mean_on_site_force_constant_N_per_m": {"Cd": 175, "Cr": 361, "O": 233}, "rms_displacement_along_one_axis_at_298_K_Å": {"Cd": 0.074, "Cr": 0.059, "O": 0.071}, "rms_displacement_along_one_axis_at_0_K_Å": {"Cd": 0.036, "Cr": 0.036, "O": 0.051}}, "measured": ["The measured highest Raman-active phonon that isn't an LO mode is 647 cm⁻¹, at 290 K, by Raman scattering, on a single crystal (Kant et al., Physical Review B, 2009).", "A measured frequency includes anharmonicity, which a harmonic one leaves out, and a mode that the measurement doesn't see can lie higher.", "Measured: highest zone-centre phonon 647 cm⁻¹ (cubic spinel, single crystal, 290 K, Raman scattering)."], "structure": {"origin_choice": 2, "cell": {"a": 8.625}, "sites": [["Cd", "8a", 0.125, 0.125, 0.125], ["Cr", "16d", 0.5, 0.5, 0.5], ["O", "32e", 0.2685, 0.2685, 0.2685]], "relaxed_in": "r²SCAN+U (U = 1 eV on Cr)", "starting_structure": "a measured one from the Crystallography Open Database"}, "ground_state": {"method": "r²SCAN+U", "program": "dft", "energy_above_hull_meV_per_atom": 0, "magnetic_order": "ferromagnetic"}, "notes_on_the_results": {"notes": ["The optical frequencies at Γ are without the shift of the longitudinal modes, which takes none above the highest.", "The zone's boundary is listed only where a wave doubles the cell. The softest mode there has 50% of its kinetic energy on Cd, 30% on Cr and 20% on O, and moves the atoms mostly across the wavevector.", "The forces are those of its calculated ferromagnetic order at 0 K."]}, "run_times": {"this_property": ["r²SCAN+U single point (14 atoms, 128 k-points, spin-polarised): 12 s on 4 vCPUs (AMD EPYC).", "r²SCAN+U single point, 14 runs (spin-polarised): from 18 s (14 atoms, 128 k-points) to 51 s (28 atoms, 64 k-points) on 16 vCPUs (AMD EPYC), summing to 7.6 min.", "PBEsol+U single point, 2 runs (14 atoms, spin-polarised): 6 s (4×4×4 k-mesh) and 10 s (6×6×6 k-mesh) on 4 vCPUs (AMD EPYC).", "PBEsol+U relaxation (14 atoms, 4×4×4 k-mesh, spin-polarised, 5 steps): 12 s on 4 vCPUs (AMD EPYC).", "PBEsol+U single point with band energies, 3 runs (14 atoms, 6×6×6 k-mesh, spin-polarised): from 12 s (bands at 18 k-points) to 16 s (bands at 33 k-points) on 4 vCPUs (AMD EPYC), summing to 43 s.", "PBEsol+U DFPT permittivity and Born charges with their ground state (14 atoms, 5×5×5 k-mesh, further k-points of its own for the field's response, spin-polarised): 20 s on 16 vCPUs (AMD EPYC).", "phonopy, phonon spectrum and thermal properties from given force constants (14 atoms): 4 s on 4 vCPUs (AMD EPYC).", "phonopy, phonon density of states from given force constants (14 atoms): 3 s on 4 vCPUs (AMD EPYC).", "phonopy, phonon dispersion from given force constants (14 atoms): 2 s on 4 vCPUs (AMD EPYC).", "Together these used 2.2 vCPU-hours."]}}